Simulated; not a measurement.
{"formula": "Al2Mo3O12", "space_group": "Pbcn", "property": "doping limits", "method": {"name": "r²SCAN supercells of the charged native defects, at one k-point, corrected for their size, and set against HSE06's band edges", "program": "VASP 6.6.1, with our DFT code for the band edges and the permittivity, and pydefect 0.10.1 for the correction", "known_error": "Where two crystals' limits differed by 0.75 eV or more, the one with the lower value had reached the higher measured carrier density in 26 of 26 p-type pairs, mostly against three oxides, and 36 of 47 n-type ones, and in wide gaps the limits can be too hopeful by 0.7 eV or more."}, "notes": ["The limits are from vacancies of Al, Mo and O; the vacancy of a whole MoO₄ ion; interstitial Al, Mo and O; the antisites O on Al, O on Mo, Al on O, Mo on O, Mo on Al and Al on Mo. Of the sites of O, only three were calculated. Net charges are in brackets, with any spin. With its electrons paired, each is taken at its usual charges, or, if it has none, at growing charges of both signs, up to one that is too great for it, and beyond 4 only as far as its ions' full charges lead. Unpaired electrons are tried where one of those states has a level for them. A listed state needn't be the defect's stable one anywhere in the gap, and at a high charge may include carriers that the host traps beside it. No molecular ion was calculated as an interstitial. The supercell has 68 atoms, and its images lie 9.0 Å apart. There, at one mean-value k-point, away from Γ, VASP relaxed 145 defect structures with PBEsol, and then, with r²SCAN, each defect's best at each charge that it held. A relaxation stops, often at its first step in the second functional, once it is predicted to gain under 4 meV more in the first or 8 meV in the second, and that gain is counted. One that runs out of steps may have up to 50 meV left. The size correction (after Kumagai and Oba) uses a static permittivity of 6.3 to 6.7 by axis.", "A limit is the Fermi level at which the first of these native defects costs nothing, and says nothing of whether a dopant dissolves or is shallow.", "Aligned by the mean electrostatic potential, HSE06's valence-band top lies 0.72 eV below r²SCAN's, and its conduction-band bottom 0.35 eV above r²SCAN's, whose gap is 4.21 eV with the supercell's settings. HSE06 can make a gap this wide too narrow, and both limits too hopeful. In our tests the limits were up to 0.7 eV too hopeful in main-group oxides and nitrides, and the gaps fell shortest in salts, while those of titanates and a tantalate were about right. The chemical potentials are bounded by the crystal's competing phases, calculated in our DFT code with r²SCAN at 0 K, and by O₂ at 1000 K and 1 bar, with free energies from CODATA and the NIST-JANAF tables. Any lower form of its own formula is ignored.", "The remaining notes are on the crystal's structure and ground state.", "In a wide-gap oxide of Ti, V, Nb, Ta, Mo or W, the gap in r²SCAN is typically 0 to 15% below the measured edge of absorption, by our tests."], "structure": {"cell": {"a": 12.541, "b": 9.048, "c": 9.13}, "sites": [["Al", "8d", 0.1195, 0.2502, 0.0356], ["Mo", "4c", 0, 0.5242, 0.25], ["Mo", "8d", 0.1452, 0.1019, 0.3799], ["O", "8d", 0.0208, 0.1796, 0.4239], ["O", "8d", 0.0628, 0.3652, 0.8825], ["O", "8d", 0.0965, 0.4102, 0.1667], ["O", "8d", 0.1401, 0.0906, 0.9069], ["O", "8d", 0.1722, 0.1365, 0.1935], ["O", "8d", 0.2439, 0.1802, 0.4929]], "relaxed_in": "r²SCAN", "starting_structure": "a calculated one from the Materials Project"}, "values": {"host_band_gap_eV": 5.28, "p_type_limit_above_valence_band_eV": 1.44, "n_type_limit_below_conduction_band_eV": null, "growth_for_these_limits": "the best for each doping"}, "ground_state": {"method": "r²SCAN", "program": "our DFT code", "energy_above_hull_meV_per_atom": 0, "magnetic_order": "none"}, "notes_on_the_results": {"notes": ["p-type limit: 1.44 eV, counted from the valence-band top into the gap. With the Fermi level there, Mo on Al (2+, spin 1/2) and the MoO₄ vacancy (2+) cost nothing. This is in the growth that favours p-type doping most, with chemical potentials, counted from the elements at 0 K, of −6.76 eV for Al, −5.04 eV for Mo and −1.10 eV for O, in equilibrium with O₂ gas at 1000 K and 1 bar.", "In that growth, with the Fermi level at the valence-band top, the formation energies, in the order in which the donors would pin it, are −2.88 eV for Mo on Al (2+, spin 1/2), −2.88 eV for the MoO₄ vacancy (2+), −4.12 eV for Mo on Al (3+), −2.46 eV for the O vacancy (2+), −3.20 eV for interstitial Al (3+), −4.32 eV for Al on O (5+), −2.98 eV for Al on O (4+, spin 1/2), −1.30 eV for interstitial Al (2+, spin 1/2), −2.29 eV for interstitial Mo (5+, spin 1/2), −1.65 eV for interstitial Mo (6+), −0.16 eV for Mo on O (5+, spin 1/2), 0.06 eV for the O vacancy (+, spin 1/2), 0.56 eV for Al on O (3+), 1.55 eV for Mo on O (6+), 1.15 eV for Mo on O (4+), 2.44 eV for Mo on O (3+, spin 1/2), 2.99 eV for Al on O (2+, spin 1/2), 8.45 eV for O on Mo (4+), 4.61 eV for Mo on O (2+, spin 1), 7.00 eV for O on Mo (2+), 6.41 eV for Al on O (+, spin 1), 7.06 eV for O on Al (+), 7.87 eV for Mo on O (+, spin 1/2) and 8.35 eV for O on Mo (+, spin 1/2). Where a defect costs more at a greater charge, by these energies it never takes that charge with the Fermi level in the gap. For a lower form of O on Mo (4+), O on Mo (3+), a lower form of Mo on O (4+), a lower form of Mo on O (6+) and Mo on O (8+) there is only a rough estimate from PBEsol, by which each would pin the Fermi level later. Mo on Al (2+, spin 1/2) has 6 O at 1.85 to 1.96 Å, where Al had 6 O at 1.87 to 1.91 Å.", "n-type limit: not settled, since the whole cell rearranged around O on Al (5−), which might pin first. The structures that did settle put it at 0.34 eV or more, counted from the conduction-band bottom into the gap. With the Fermi level at that value, the Al vacancy (3−) costs nothing. This is with chemical potentials, counted from the elements at 0 K, of −5.19 eV for Al, −2.27 eV for Mo and −2.06 eV for O, in equilibrium with solid Al₂O₃ from the Materials Project and solid Mo₄O₁₁ from OQMD. The limit depends on how stable solid Mo₄O₁₁ really is, for which only a predicted structure was used.", "In that growth, with the Fermi level at the conduction-band bottom, the formation energies, in the order in which the acceptors would pin it, are −1.03 eV for the Al vacancy (3−), −0.32 eV for interstitial O (2−), 1.60 eV for Al on Mo (3−), 3.47 eV for O on Al (3−), 2.59 eV for Al on Mo (2−, spin 1/2), 2.87 eV for the Al vacancy (2−, spin 1/2), 1.48 eV for interstitial O (−, spin 1/2), 10.46 eV for the Mo vacancy (6−), 9.09 eV for the Mo vacancy (5−, spin 1/2), 8.08 eV for O on Mo (4−), 4.92 eV for O on Al (2−, spin 1/2), 10.36 eV for the Mo vacancy (4−), 7.98 eV for O on Mo (3−, spin 1/2), 9.10 eV for the Mo vacancy (3−, spin 3/2), 10.06 eV for Al on O (3−, spin 1), 7.57 eV for Mo on O (2−), 8.32 eV for the Mo vacancy (2−), 9.19 eV for Al on O (2−, spin 1/2), 10.15 eV for O on Mo (2−), 7.49 eV for Al on O (−, spin 2), 7.49 eV for O on Al (−), 7.85 eV for Mo on O (−, spin 1/2), 9.36 eV for the Mo vacancy (−, spin 1/2) and 11.70 eV for O on Mo (−, spin 3/2). Where a defect costs more at a greater charge, by these energies it never takes that charge with the Fermi level in the gap. For a lower form of the Mo vacancy (6−), a lower form of the Mo vacancy (4−), a lower form of the Mo vacancy (5−, spin 1/2), a lower form of O on Mo (4−) and a lower form of Al on O (3−, spin 1) there is only a rough estimate from PBEsol, by which each would pin the Fermi level later. Around the Al vacancy (3−), its 6 nearest O (at first 1.87 to 1.91 Å away) move by 0.2 to 0.5 Å outwards.", "O on Al (3+) and O on Al (2+) are left out, since each doesn't hold that charge here, and takes electrons from the valence band or from distant atoms. The Mo vacancy (7−), O on Mo (6−), O on Mo (5−), Mo on O (4−) and Mo on O (3−) are left out, since each doesn't hold that charge here, and gives electrons to the conduction band or to distant atoms. Whether a defect holds a charge was tested only in PBEsol or r²SCAN, so a state that is left out might be held with the Fermi level between r²SCAN's band edge and HSE06's. One of the runs for O on Mo (2+) gave no usable energy, so a cheaper form may have been missed. A hole or an electron in a wide orbital that is made of a band's own states is taken to move with that band's edge from r²SCAN to HSE06. The formation energies above include that change, which is 1.44 eV for O on Mo (4+), 0.72 eV for the Al vacancy (2−, spin 1/2) and 0.71 eV for Al on O (3−, spin 1)."]}, "run_times": {"this_property": ["Our DFT code, r²SCAN single point (68 atoms, 8 k-points): 30 s on 4 vCPUs (Intel Xeon).", "Our DFT code, HSE06 single point with band energies (68 atoms, 4 k-points, bands at 2 k-points): 4.0 min on 32 vCPUs (AMD EPYC).", "Our DFT code, r²SCAN single point with band energies (68 atoms, 24 k-points, bands at 4 k-points): 24 s on 16 vCPUs (AMD EPYC).", "Our DFT code, r²SCAN DFPT Γ-point phonons, permittivity and Born charges with their ground state (68 atoms, 8 k-points, further k-points of its own for the field's response): 5.5 min on 16 vCPUs (AMD EPYC).", "pydefect, finite-size charge corrections, 200 runs: 2 to 7 s each on 4 vCPUs, summing to 9.3 min.", "Its runs, timed or not, include those on the perfect crystal, and any on an element, but not those behind its hull of competing phases."]}}